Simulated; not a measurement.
{"series": "Wet etching by water, with 1 further water molecule: Si–OSi(OH)₃, with OH or F on the centre", "what_changes": "the number of F groups on the centre", "about": "These values are gathered from the members' own records, and the series may have further members that aren't given here. A pair of members is compared in the methods that have both. The methods disagree on it if two put it in opposite orders, each by more than any stated margin, and it's otherwise too close to tell if one is within that margin. Signs are counted likewise. A percentage is null where the mean size is within the margin. Agreement between methods doesn't show that they're right.", "quantities": [{"quantity": "the free-energy barrier at 25 °C, in kJ/mol, as the largest rise from the separate reactants, their complex or an intermediate", "methods_and_checks": ["Each cluster is a free molecule, whose name gives the bond that breaks after a dash, or as atoms 1 and 2 of its SMILES, and one step's rate isn't a film's etch rate. The functionals' values are def2-TZVPD single points by PySCF 2.15.1, in SMD water unless another continuum is named, on B3LYP-D4's structures, which a learned potential proposed, and with B3LYP-D4's vibrations. Any CCSD(T) is Psi4 1.11's DLPNO, with MP2's correction to the basis limit and ωB97M-V's solvation. The separate reactants are the cluster alone, and the etchant with its waters, each at 1 mol/L but for water, which is pure. Every method's barrier is along the path whose top is the lowest found by ωB97M-V, though it may start from a minimum beside that path, and every method's highest free energy is on that same path, which needn't be the lowest by the other methods. These calculations missed their check against measurements. ωB97M-V's barriers are 13 kJ/mol (17%) off on average for molecules in water, and order 49 of 53 clearly different pairs rightly, but its differences are about as far off as the measured ones are large. Against films' etch rates it's 27 kJ/mol (30%) off for Si, Ge and their compounds, and 44 (54%) too low for metals' oxides. It orders only 24 of 35 clear pairs of films rightly, and wrongly makes nitride faster than silica in dilute HF, and Ge slower than Si in H₂O₂."], "members": [{"member": "Si(OH)₃–OSi(OH)₃", "note": "Associative.", "ωB97M-V": 108.0, "PBE0-D3(BJ)": 106.3, "r²SCAN-D4": 98.4, "LC-ωPBE-D3(BJ)": 108.6, "CCSD(T)": 117.2, "ωB97M-V in C-PCM": 110.7}, {"member": "Si(OH)₂F–OSi(OH)₃", "note": "Associative.", "ωB97M-V": 76.3, "PBE0-D3(BJ)": 75.9, "r²SCAN-D4": 68.4, "LC-ωPBE-D3(BJ)": 76.3, "CCSD(T)": 87.7, "ωB97M-V in C-PCM": 79.5}, {"member": "SiF₃–OSi(OH)₃", "note": "Associative. Its record lists a doubt.", "ωB97M-V": 49.4, "PBE0-D3(BJ)": 49.9, "r²SCAN-D4": 41.3, "LC-ωPBE-D3(BJ)": 48.9, "CCSD(T)": 62.9, "ωB97M-V in C-PCM": 58.7}], "agreement": {"margin": 4.0, "all methods": {"on_each_member's_sign": {"agree": 3, "disagree": 0}, "on_each_pair's_order": {"agree": 3, "disagree": 0}}, "PBE0-D3(BJ) against ωB97M-V": {"on_each_member's_sign": {"agree": 3, "disagree": 0}, "on_each_pair's_order": {"agree": 3, "disagree": 0}, "mean_difference": -0.533, "mean_absolute_difference_as_percent_of_the_mean_size": 1.1, "mean_absolute_difference_in_changes_between_members_as_percent_of_their_mean_size": 3.8}, "r²SCAN-D4 against ωB97M-V": {"on_each_member's_sign": {"agree": 3, "disagree": 0}, "on_each_pair's_order": {"agree": 3, "disagree": 0}, "mean_difference": -8.53, "mean_absolute_difference_as_percent_of_the_mean_size": 11.0, "mean_absolute_difference_in_changes_between_members_as_percent_of_their_mean_size": 2.9}, "LC-ωPBE-D3(BJ) against ωB97M-V": {"on_each_member's_sign": {"agree": 3, "disagree": 0}, "on_each_pair's_order": {"agree": 3, "disagree": 0}, "mean_difference": 0.0333, "mean_absolute_difference_as_percent_of_the_mean_size": 0.5, "mean_absolute_difference_in_changes_between_members_as_percent_of_their_mean_size": 1.9}, "CCSD(T) against ωB97M-V": {"on_each_member's_sign": {"agree": 3, "disagree": 0}, "on_each_pair's_order": {"agree": 3, "disagree": 0}, "mean_difference": 11.4, "mean_absolute_difference_as_percent_of_the_mean_size": 14.6, "mean_absolute_difference_in_changes_between_members_as_percent_of_their_mean_size": 7.3}, "ωB97M-V in C-PCM against ωB97M-V": {"on_each_member's_sign": {"agree": 3, "disagree": 0}, "on_each_pair's_order": {"agree": 3, "disagree": 0}, "mean_difference": 5.07, "mean_absolute_difference_as_percent_of_the_mean_size": 6.5, "mean_absolute_difference_in_changes_between_members_as_percent_of_their_mean_size": 11.3}}}, {"quantity": "the path's highest free energy above the separate reactants at 25 °C, in kJ/mol", "methods_and_checks": ["Each cluster is a free molecule, whose name gives the bond that breaks after a dash, or as atoms 1 and 2 of its SMILES, and one step's rate isn't a film's etch rate. The functionals' values are def2-TZVPD single points by PySCF 2.15.1, in SMD water unless another continuum is named, on B3LYP-D4's structures, which a learned potential proposed, and with B3LYP-D4's vibrations. Any CCSD(T) is Psi4 1.11's DLPNO, with MP2's correction to the basis limit and ωB97M-V's solvation. The separate reactants are the cluster alone, and the etchant with its waters, each at 1 mol/L but for water, which is pure. Every method's barrier is along the path whose top is the lowest found by ωB97M-V, though it may start from a minimum beside that path, and every method's highest free energy is on that same path, which needn't be the lowest by the other methods. These calculations missed their check against measurements. ωB97M-V's barriers are 13 kJ/mol (17%) off on average for molecules in water, and order 49 of 53 clearly different pairs rightly, but its differences are about as far off as the measured ones are large. Against films' etch rates it's 27 kJ/mol (30%) off for Si, Ge and their compounds, and 44 (54%) too low for metals' oxides. It orders only 24 of 35 clear pairs of films rightly, and wrongly makes nitride faster than silica in dilute HF, and Ge slower than Si in H₂O₂."], "members": [{"member": "Si(OH)₃–OSi(OH)₃", "ωB97M-V": 108.0, "PBE0-D3(BJ)": 104.3, "r²SCAN-D4": 95.8, "LC-ωPBE-D3(BJ)": 108.6, "CCSD(T)": 117.2, "ωB97M-V in C-PCM": 110.7}, {"member": "Si(OH)₂F–OSi(OH)₃", "ωB97M-V": 76.3, "PBE0-D3(BJ)": 74.1, "r²SCAN-D4": 65.8, "LC-ωPBE-D3(BJ)": 76.3, "CCSD(T)": 87.7, "ωB97M-V in C-PCM": 79.5}, {"member": "SiF₃–OSi(OH)₃", "ωB97M-V": 49.4, "PBE0-D3(BJ)": 49.9, "r²SCAN-D4": 41.3, "LC-ωPBE-D3(BJ)": 48.9, "CCSD(T)": 62.9, "ωB97M-V in C-PCM": 58.7}], "agreement": {"margin": 4.0, "all methods": {"on_each_member's_sign": {"agree": 3, "disagree": 0}, "on_each_pair's_order": {"agree": 3, "disagree": 0}}, "PBE0-D3(BJ) against ωB97M-V": {"on_each_member's_sign": {"agree": 3, "disagree": 0}, "on_each_pair's_order": {"agree": 3, "disagree": 0}, "mean_difference": -1.8, "mean_absolute_difference_as_percent_of_the_mean_size": 2.7, "mean_absolute_difference_in_changes_between_members_as_percent_of_their_mean_size": 7.2}, "r²SCAN-D4 against ωB97M-V": {"on_each_member's_sign": {"agree": 3, "disagree": 0}, "on_each_pair's_order": {"agree": 3, "disagree": 0}, "mean_difference": -10.3, "mean_absolute_difference_as_percent_of_the_mean_size": 13.2, "mean_absolute_difference_in_changes_between_members_as_percent_of_their_mean_size": 7.0}, "LC-ωPBE-D3(BJ) against ωB97M-V": {"on_each_member's_sign": {"agree": 3, "disagree": 0}, "on_each_pair's_order": {"agree": 3, "disagree": 0}, "mean_difference": 0.0333, "mean_absolute_difference_as_percent_of_the_mean_size": 0.5, "mean_absolute_difference_in_changes_between_members_as_percent_of_their_mean_size": 1.9}, "CCSD(T) against ωB97M-V": {"on_each_member's_sign": {"agree": 3, "disagree": 0}, "on_each_pair's_order": {"agree": 3, "disagree": 0}, "mean_difference": 11.4, "mean_absolute_difference_as_percent_of_the_mean_size": 14.6, "mean_absolute_difference_in_changes_between_members_as_percent_of_their_mean_size": 7.3}, "ωB97M-V in C-PCM against ωB97M-V": {"on_each_member's_sign": {"agree": 3, "disagree": 0}, "on_each_pair's_order": {"agree": 3, "disagree": 0}, "mean_difference": 5.07, "mean_absolute_difference_as_percent_of_the_mean_size": 6.5, "mean_absolute_difference_in_changes_between_members_as_percent_of_their_mean_size": 11.3}}}, {"quantity": "the free energy of the whole reaction with the neutral reagent, between separate molecules with no explicit water at 25 °C, in kJ/mol", "methods_and_checks": ["Each cluster is a free molecule, whose name gives the bond that breaks after a dash, or as atoms 1 and 2 of its SMILES, and one step's rate isn't a film's etch rate. The functionals' values are def2-TZVPD single points by PySCF 2.15.1, in SMD water unless another continuum is named, on B3LYP-D4's structures, which a learned potential proposed, and with B3LYP-D4's vibrations. Any CCSD(T) is Psi4 1.11's DLPNO, with MP2's correction to the basis limit and ωB97M-V's solvation. The separate reactants are the cluster alone, and the etchant with its waters, each at 1 mol/L but for water, which is pure.", "Against eight measured equilibria, ωB97M-V's net reactions are 28 kJ/mol (109%) too favourable for the four in which HF replaces a borate's OH, and 6 (47%) off on average for the rest."], "members": [{"member": "Si(OH)₃–OSi(OH)₃", "ωB97M-V": 0.0, "PBE0-D3(BJ)": 0.2, "r²SCAN-D4": -0.7, "LC-ωPBE-D3(BJ)": 1.8, "CCSD(T)": 1.7, "ωB97M-V in C-PCM": 1.0}, {"member": "Si(OH)₂F–OSi(OH)₃", "ωB97M-V": 1.9, "PBE0-D3(BJ)": 2.2, "r²SCAN-D4": 1.5, "LC-ωPBE-D3(BJ)": 3.6, "CCSD(T)": 3.9, "ωB97M-V in C-PCM": 2.9}, {"member": "SiF₃–OSi(OH)₃", "ωB97M-V": -0.7, "PBE0-D3(BJ)": -0.2, "r²SCAN-D4": -0.9, "LC-ωPBE-D3(BJ)": 1.0, "CCSD(T)": 1.4, "ωB97M-V in C-PCM": 0.6}], "agreement": {"margin": 4.0, "all methods": {"on_each_member's_sign": {"agree": 0, "disagree": 0, "too_close_to_tell": 3}, "on_each_pair's_order": {"agree": 0, "disagree": 0, "too_close_to_tell": 3}}, "PBE0-D3(BJ) against ωB97M-V": {"on_each_member's_sign": {"agree": 0, "disagree": 0, "too_close_to_tell": 3}, "on_each_pair's_order": {"agree": 0, "disagree": 0, "too_close_to_tell": 3}, "mean_difference": 0.333, "mean_absolute_difference_as_percent_of_the_mean_size": null, "mean_absolute_difference_in_changes_between_members_as_percent_of_their_mean_size": null}, "r²SCAN-D4 against ωB97M-V": {"on_each_member's_sign": {"agree": 0, "disagree": 0, "too_close_to_tell": 3}, "on_each_pair's_order": {"agree": 0, "disagree": 0, "too_close_to_tell": 3}, "mean_difference": -0.433, "mean_absolute_difference_as_percent_of_the_mean_size": null, "mean_absolute_difference_in_changes_between_members_as_percent_of_their_mean_size": null}, "LC-ωPBE-D3(BJ) against ωB97M-V": {"on_each_member's_sign": {"agree": 0, "disagree": 0, "too_close_to_tell": 3}, "on_each_pair's_order": {"agree": 0, "disagree": 0, "too_close_to_tell": 3}, "mean_difference": 1.73, "mean_absolute_difference_as_percent_of_the_mean_size": null, "mean_absolute_difference_in_changes_between_members_as_percent_of_their_mean_size": null}, "CCSD(T) against ωB97M-V": {"on_each_member's_sign": {"agree": 0, "disagree": 0, "too_close_to_tell": 3}, "on_each_pair's_order": {"agree": 0, "disagree": 0, "too_close_to_tell": 3}, "mean_difference": 1.93, "mean_absolute_difference_as_percent_of_the_mean_size": null, "mean_absolute_difference_in_changes_between_members_as_percent_of_their_mean_size": null}, "ωB97M-V in C-PCM against ωB97M-V": {"on_each_member's_sign": {"agree": 0, "disagree": 0, "too_close_to_tell": 3}, "on_each_pair's_order": {"agree": 0, "disagree": 0, "too_close_to_tell": 3}, "mean_difference": 1.1, "mean_absolute_difference_as_percent_of_the_mean_size": null, "mean_absolute_difference_in_changes_between_members_as_percent_of_their_mean_size": null}}}]}